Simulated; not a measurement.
{"formula": "Ba3Pt2O9", "space_group": "R-3c", "property": "plasma frequency and Fermi velocity", "method": {"name": "r²SCAN", "program": "The DFT code and BoltzTraP2 26.3.1", "known_error": "In our tests on 28 metals, its plasma frequencies missed the measured ones by 13% in the median and were mostly too high, most of all in the magnets Fe and FeSn, at 1.7 and 2.6 times the measured."}, "notes": ["BoltzTraP2 interpolated the bands from 3290 irreducible k-points. The sums over the Fermi surface are at 300 K, without spin–orbit coupling. The plasma frequency is Drude's, unscreened. All electrons are taken to have one mean free path λ, which isn't calculated. Correlations that make electrons heavier are left out.", "These are the figures of the magnetic order that is given, and can change much with that order.", "The remaining notes are on the crystal's structure and ground state.", "Without a U, r²SCAN can turn an insulating oxide or halide with moments into a metal.", "The magnetic orders were compared without spin–orbit coupling, which is strong on Pt, and can change which is lowest.", "r²SCAN can give a metal moments that are too large, or that the real one lacks, and can choose the wrong order."], "caution": "Some of these results are doubtful; see the notes after them.", "values": {"plasma_frequency_eV": 0.89, "rms_fermi_velocity_1e5_m_per_s": 1.32, "resistivity_times_mean_free_path_1e-16_ohm_m2": 89.6, "lowest_plasma_frequency_eV": 0.43, "highest_plasma_frequency_eV": 1.41, "resistivity_times_mean_free_path_along_best_axis_1e-16_ohm_m2": 37.7, "resistivity_times_mean_free_path_along_worst_axis_1e-16_ohm_m2": 286, "spin_polarisation_of_current_percent": -100}, "structure": {"cell": {"a": 10.061, "c": 13.856}, "sites": [["Ba", "18e", 0.3379, 0, 0.25], ["Pt", "12c", 0, 0, 0.1506], ["O", "18e", 0.8494, 0, 0.25], ["O", "36f", 0.0019, 0.1648, 0.4173]], "relaxed_in": "r²SCAN", "starting_structure": "a calculated one from the Alexandria database"}, "ground_state": {"method": "r²SCAN", "program": "dft", "energy_above_hull_meV_per_atom": 68, "magnetic_order": "ferromagnetic"}, "notes_on_the_results": {"notes": ["The plasma frequency is 0.43 eV in the ab plane and 1.41 along c, with a root mean square of 0.89.", "The resistivity times λ is 286 × 10⁻¹⁶ Ω m² in the ab plane and 37.7 along c, with a harmonic mean of 89.6.", "The mean plasma frequency is 0.00 eV for the majority spin and 0.89 eV for the minority spin, which add in squares. In these sums the two spins have 0.00 and 0.25 states per eV and atom. With one relaxation time, the current's spin polarisation is 100%, in favour of the minority spin.", "In this method it has few carriers, whose number rests on a slight overlap of the bands, so these figures are only rough.", "The remaining notes are on the crystal's structure and ground state.", "Spin–orbit coupling takes the ground state's density of states at the Fermi level from 0.29 to 0.46 per eV per atom.", "By the formula's charges, its Pt has four 5d electrons, and in an octahedron spin–orbit coupling usually leaves such an ion with no moment (J = 0). So the real crystal may well have no moments on Pt, and no order of them. In our tests K₂OsBr₆ and Ba₂YIrO₆ kept their moments even with the coupling, though both are really non-magnetic (Warzanowski et al., doi:10.1103/PhysRevB.108.125120, 2023; and Hammerath et al., arXiv:1707.06027, 2017)."]}, "run_times": {"this_property": ["r²SCAN single point with band energies, 21 runs (28 atoms, 256 k-points, spin-polarised): from 38 s (bands at 31 k-points) to 4.6 min (bands at 411 k-points) on 16 vCPUs, summing to 40 min.", "BoltzTraP2, band interpolation and Boltzmann transport, 5 runs (28 atoms): from 3 s (15 bands, 31 irreducible k-points) to 11 s (15 bands, 1,150 irreducible k-points) on 4 vCPUs (AMD EPYC), summing to 26 s.", "BoltzTraP2, band interpolation and Boltzmann transport (28 atoms, 15 bands, 3,290 irreducible k-points): 78 s on 32 vCPUs (AMD EPYC).", "Together these used 11 vCPU-hours."]}}